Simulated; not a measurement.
{"film": "amorphous In–Ga–Zn oxide (In:Ga:Zn = 1:3:2)", "defect": "an added O₂ molecule", "series": "O₂ molecules in amorphous In–Ga–Zn oxide (In:Ga:Zn = 1:3:2), from site to site", "method": "Plane-wave PAW DFT in our DFT code, at the one k-point (¼, ¼, ¼) and at the film's own fixed lattice. r²SCAN found the structures, with the middle of a smooth cutoff at 330 eV in the searches and then at 540 eV. HSE06, DD-PBE0 and HISS are single points at those structures, at 510 eV. DD-PBE0 has 1/ε∞ = 0.294 of exact exchange, by the film's calculated ε∞, and HISS is a double range-separated hybrid. An even number of electrons was relaxed without spin, and then tested for a lower magnetic state in r²SCAN, but not in the hybrids. \"HSE06, relaxed\" is no single point, but has each structure converged again in HSE06. At each charge DFT relaxed starting structures about the site. Where a first round of those gave a form of the wanted sort, with an even number of electrons, a learned potential proposed more. The lowest form of that sort was taken, which needn't be the lowest in the cell. Where hops were searched, it then settled, step by step, into any lower minimum that it reaches with its charge kept, either over less than 0.2 eV or, if that minimum is no hop away, by a way no higher than its lowest hop. The film wasn't annealed about it. The two added O stay bonded: as a molecule at 0, a superoxide at −1 and a peroxide at −2. Unlike other even forms, the molecule was relaxed with spin, as a triplet, and has to keep at least 1.4 of its spin of 2 on its own atoms. Two separate added O may lie lower, and so may the charge −4, as two oxide ions. The first starts lay within about 3.5 Å of the chosen O, and were followed wherever they relaxed to. No dispersion correction was added, which would lower a molecule's energy in the film. Its turning and rattling are treated as harmonic vibrations, which is crude in a wide void. A formation energy has the Fermi level at the same method's conduction edge, counts O from ½O₂ at rest, and has Kumagai and Oba's correction for a charge's images. A level (q/q′) is the Fermi level at which those charges' lowest forms tie. Unless they say otherwise, levels are counted from the same method's conduction edge in the perfect cell, with its atoms at rest, so a positive one is in the band. The valence edge is that cell's highest filled level, and a level under it means that the holes would rather be in the band. Two charges' forms may lie at different places, and what is calculated from both then includes the energy of that move. The edges are from a 2×2×2 mesh through Γ. Electrons that spread over more than a quarter of the atoms are the band's, and give no value. Atoms' charges and spins, lengths and harmonic wavenumbers are r²SCAN's, the last with all but the defect's own atoms held. A free energy adds the ideal gases, those atoms' modes and an O₂'s spin states, less the chosen O's three modes for each O of the film that those atoms include or replace, and no other change in the film's vibrations or edges. To see whether the glass itself had relaxed, each of r²SCAN's forms was undone and relaxed, which can miss a gain. A form one hop away wasn't, and may include one. It's the end of a hop that was recorded, and others may end lower. In, Ga and Zn count as bonded to O, F or N within 2.65, 2.35 and 2.5 Å, and to Cl within 0.35 more. Two anions are bonded within 2.1 Å, or 2.3 with Cl. A metal's count of O leaves out an added O₂. Its bond to O is broken or made if it passes that length by 0.15 Å on both sides. Coordinates are in Å from the middle of the defect's anions, or from the O that has most of a lone hole, as are a form's distances to the chosen site and to other forms. The film's change leaves out any atom that is added or taken out, with its bonds.", "film's_making": "The film is modelled by 8 cubic, periodic and stoichiometric cells of 168 atoms, with no surface and no hydrogen of their own. A learned potential cooled each from a melt, at 10 K/ps from 1,900 to 700 K, at no pressure. r²SCAN relaxed the cells to zero pressure, though a cube keeps a shear stress of about 1 GPa, and aged them: it put a vacancy (neutral, and +2) or a proton at each O, or a hydride beside each metal atom, relaxed, undid that and relaxed again, and kept any form that was over 0.04 eV lower with no O–O or metal–metal bond. A wider search can still find lower ones. A sputtered or ALD film isn't made so, and its structure may differ.", "known_errors": "At 30 sites of ten such defects in three compositions, r²SCAN's search was repeated with up to twice the starts and other random shakes. Of their 55 forms, 51 kept their energy within 0.05 eV. The other four differed by 0.3 to 0.5 eV (20 to 35% of r²SCAN's mean gap), two each way, so a search can miss a lower form. In cells four times as large, relaxed again in r²SCAN at the lower cutoff and with no new search, 55 formation energies moved by 0.13 eV, and 39 levels by 0.12 (root mean squares; both about 9% of that gap). Those of charged added O, of two holes and of two trapped electrons moved by up to 0.5. At the same structures, 16 r²SCAN levels differed in VASP by 0.04 eV, and 47 formation energies by 0.08 (root mean squares; 3 and 6% of that gap). From each method's conduction edge, 27 two-electron levels of added O, and of N, F or Cl in an O's place, lay on average 0.60 eV higher in r²SCAN than in the RPA with G₀W₀'s edge, and 0.42 higher in HSE06 (20 and 14% of G₀W₀'s gap). DD-PBE0's and HISS's differed from the RPA's by 2 and 4% of it (root mean squares).", "lab_check": "No energy or level of this defect in an amorphous film was compared with a measurement, so those and their trends with composition are unchecked. We found no sound measured energy of a peroxide of In, Ga or Zn. In crystals, the enthalpies of making Li₂O₂, SrO₂ and BaO₂ from their metals' oxides and O₂ were compared with measured ones, at 298 K and with r²SCAN's harmonic modes. HSE06's were too high by 0.29 eV for each added O (a root mean square; 49% of their size), which misses our bar of 0.2 eV, DD-PBE0's by 49%, HISS's by 41% and r²SCAN's by 27%. HSE06's changes between metals were off by 17% of the measured changes, within our bar of 50%. HSE06's gap of amorphous InGaZnO₄ is 21% under measured ones, and DD-PBE0's and HISS's are 8 to 9% over.", "cell": {"atoms": "In12 Ga36 Zn24 O96", "side_Å": 12.78, "film's_density_g/cm³": 5.48}, "site": "cell 3, site 118, an O that was chosen beside its cell's widest void", "cell's_gap_eV": {"r²SCAN": 1.78, "HSE06": 2.94, "DD-PBE0": 4.08, "HISS": 3.87, "HSE06, relaxed": 3.0}, "calculated_static_permittivity_in_the_correction": 11.3, "charges": [{"charge": "0", "starting_structures": "28, of which 6 shared their charge with a band, or had another spin on the molecule", "it_is": "a triplet O₂ molecule", "bonds": ["O–O at 1.220 Å"], "its_anions": [{"atom": "O", "its_metals_(and_how_many_O_each_has)": "none", "Bader_charge_e": -0.05, "spin": 0.92}, {"atom": "O", "its_metals_(and_how_many_O_each_has)": "none", "Bader_charge_e": -0.15, "spin": 0.81}], "from_the_chosen_site_Å": 2.68, "film's_change": {"furthest_move": "Zn by 0.52 Å", "move_over_0.5_Å": "1 Zn", "bonds_broken": "1 Ga–O", "bonds_made": "1 Zn–O"}, "its_own_atoms'_wavenumbers_cm⁻¹": [1460, 259, 215, 181, 146, 104], "formation_energy_eV": {"r²SCAN": 0.53, "HSE06": 1.08, "DD-PBE0": 1.07, "HISS": 1.04, "HSE06, relaxed": 1.05}, "to_add_for_a_free_energy_eV": {"against": "0.2 bar of O₂", "100 °C": 0.65, "250 °C": 0.89}}, {"charge": "−1", "starting_structures": "14", "it_is": "a superoxide ion", "bonds": ["O–O at 1.321 Å"], "its_anions": [{"atom": "O", "its_metals_(and_how_many_O_each_has)": "Ga at 2.20 Å (4 O), Ga at 2.21 Å (5 O)", "Bader_charge_e": -0.46, "spin": 0.42}, {"atom": "O", "its_metals_(and_how_many_O_each_has)": "none", "Bader_charge_e": -0.34, "spin": 0.52}], "from_the_chosen_site_Å": 2.91, "film's_change": {"furthest_move": "O by 0.40 Å"}, "its_own_atoms'_wavenumbers_cm⁻¹": [1189, 425, 278, 233, 230, 122], "highest_filled_Kohn–Sham_level,_where_it's_over_the_valence_edge_and_lies_at_the_defect,_from_the_conduction_edge_eV": {"r²SCAN": -1.06, "HSE06": -2.26, "DD-PBE0": -3.42, "HISS": -3.33, "HSE06, relaxed": -2.13}, "formation_energy_eV": {"r²SCAN": -0.37, "HSE06": -0.17, "DD-PBE0": -0.68, "HISS": -0.72, "HSE06, relaxed": -0.2}, "of_which_the_images'_correction_in_r²SCAN_eV": 0.12, "to_add_for_a_free_energy_eV": {"against": "0.2 bar of O₂", "100 °C": 0.7}}, {"charge": "−2", "starting_structures": "40", "it_is": "a peroxide ion", "bonds": ["O–O at 1.490 Å"], "its_anions": [{"atom": "O", "its_metals_(and_how_many_O_each_has)": "Ga at 2.06 Å (4 O), Ga at 2.15 Å (5 O)", "Bader_charge_e": -0.73}, {"atom": "O", "its_metals_(and_how_many_O_each_has)": "Ga at 1.99 Å (4 O), In at 2.47 Å (5 O)", "Bader_charge_e": -0.68}], "from_the_chosen_site_Å": 2.94, "film's_change": {"furthest_move": "O by 1.13 Å", "move_over_0.5_Å": "2 O, 1 Zn and 1 Ga", "bonds_broken": "1 Zn–O", "bonds_made": "2 Ga–O and 2 Zn–O"}, "atoms_within_3.5_Å_xyz": "O 0.33 -0.43 -0.52; O -0.33 0.43 0.52; Ga -1.52 -0.69 1.65; Ga -0.90 -0.93 -2.09; Ga 1.62 -1.79 0.53; O 0.05 -1.86 1.75; O 2.49 -0.20 1.26; In 1.40 1.42 1.97; O -2.02 0.54 -1.94; O -1.69 -2.33 -1.17; Ga -1.21 2.21 -2.03; Zn 3.15 0.66 -0.39; O -0.41 3.14 -0.70; Zn -0.85 -3.11 0.37; O -0.42 2.34 2.34; O 0.94 -3.17 -0.61; O -3.17 0.14 1.29", "its_own_atoms'_wavenumbers_cm⁻¹": [832, 476, 440, 289, 277, 255], "highest_filled_Kohn–Sham_level,_where_it's_over_the_valence_edge_and_lies_at_the_defect,_from_the_conduction_edge_eV": {"r²SCAN": -0.97, "HSE06": -2.11, "DD-PBE0": -3.26, "HISS": -3.12, "HSE06, relaxed": -2.02}, "formation_energy_eV": {"r²SCAN": -0.71, "HSE06": -0.54, "DD-PBE0": -1.44, "HISS": -1.24, "HSE06, relaxed": -0.61}, "of_which_the_images'_correction_in_r²SCAN_eV": 0.47, "to_add_for_a_free_energy_eV": {"against": "0.2 bar of O₂", "100 °C": 0.76}}], "between_the_charges'_forms_in_r²SCAN_Å": {"0 and −1": 0.3, "0 and −2": 0.5, "−1 and −2": 0.8}, "levels_from_the_conduction_edge_eV": {"(0/−2)": {"r²SCAN": -0.62, "HSE06": -0.81, "DD-PBE0": -1.26, "HISS": -1.14, "HSE06, relaxed": -0.83}, "(0/−1)": {"r²SCAN": -0.9, "HSE06": -1.25, "DD-PBE0": -1.75, "HISS": -1.76, "HSE06, relaxed": -1.25}, "(−1/−2)": {"r²SCAN": -0.34, "HSE06": -0.37, "DD-PBE0": -0.77, "HISS": -0.52, "HSE06, relaxed": -0.41}}, "correlation_energy_U,_the_second_electron's_level_less_the_first's_eV": {"r²SCAN": 0.56, "HSE06": 0.88, "DD-PBE0": 0.98, "HISS": 1.24, "HSE06, relaxed": 0.84}, "stablest_of_these_charges_at_the_conduction_edge,_before_any_hop": {"r²SCAN": "−2", "HSE06": "−2", "DD-PBE0": "−2", "HISS": "−2", "HSE06, relaxed": "−2"}, "those_methods_agree_on_it": true, "note_on_the_runs": "A run of rough relaxations has up to four, with the time of all and the steps of the longest.", "run_times": ["rough r²SCAN relaxations of a search, in our DFT code, 8 runs (168 to 170 atoms): 55 to 4,307 s each on 8 vCPUs (AMD EPYC, Intel Xeon).", "rough r²SCAN relaxations of a search, in our DFT code, 28 runs (168 to 170 atoms): 110 to 1,576 s each on 4 vCPUs (AMD EPYC, Intel Xeon).", "relaxations with a learned potential, and not DFT, 2 runs (170 atoms): 7 s each on one shared H100.", "r²SCAN relaxation and single point, in our DFT code (170 atoms): 374 s on 16 vCPUs (Intel Xeon).", "single points in HSE06, DD-PBE0, HISS, with the search for lower states, in our DFT code, 3 runs (170 atoms): 62 to 336 s each on one H100.", "HSE06 relaxation and single point, in our DFT code, 3 runs (170 atoms): 35 to 82 s each on one H100.", "r²SCAN force constants by finite differences, in our DFT code, 4 runs (168 to 170 atoms): 512 to 2,145 s each on 8 vCPUs (Intel Xeon).", "r²SCAN relaxation and single point, in our DFT code, 5 runs (168 to 170 atoms): 232 to 573 s each on 8 vCPUs (AMD EPYC, Intel Xeon).", "the molecule O₂ in each method, in our DFT code (2 atoms): 68 s on one H200.", "single points in HSE06, DD-PBE0, HISS, with the search for lower states, in our DFT code (168 atoms): 39 s on one H200.", "HSE06 relaxation and single point, in our DFT code (168 atoms): 19 s on one H200.", "single points in r²SCAN, HSE06, DD-PBE0, HISS, with the search for lower states, in our DFT code (168 atoms): 130 s on one H200.", "single points in HSE06, with the search for lower states, in our DFT code (168 atoms): 36 s on one H200."]}